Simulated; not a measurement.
{"formula": "K4LaAc3Te8", "space_group": "R-3m", "property": "relaxed structure and formation energy", "method": {"name": "r²SCAN+rVV10", "program": "dft", "known_error": "On compounds with a large volume per atom in our tests, it missed measured formation enthalpies by 0.06 eV per atom and volumes by 1.7% on average."}, "notes": ["A learned potential took the relaxation's first steps, and DFT finished it. No distortion of lower symmetry was looked for, except any that an order of spins or orbitals brings, so the crystal may be unstable against one.", "The values with spin–orbit coupling rest on a further run, with no atom moved. All the others leave it out.", "The hull is built from a list of measured and predicted phases of these elements, in the same method. Most of those were relaxed by a learned potential and then loosely by DFT, which in a few left the potential's cell as it was.", "A label such as K1 counts that element's sites, in the structure's order.", "The formation energy is relative to bcc K, double hcp La, fcc Ac and trigonal Te.", "Our list of phases has no other structure of this formula, so none was compared.", "Actinium has no stable isotope, so this crystal is radioactive.", "The gap in r²SCAN+rVV10 is typically 20 to 30% too narrow, by our tests.", "With spin–orbit coupling a gap in r²SCAN+rVV10 is usually too narrow, so it needn't be nearer the real one than the gap without."], "caution": "Some of these results are doubtful; see the notes after them.", "structure": {"cell": {"a": 9.574, "c": 24.285}, "sites": [["K", "3a", 0, 0, 0], ["K", "9e", 0.5, 0, 0], ["La", "3b", 0, 0, 0.5], ["Ac", "9d", 0.5, 0, 0.5], ["Te", "6c", 0, 0, 0.2431], ["Te", "18h", 0.1634, 0.8366, 0.575]], "relaxed_in": "r²SCAN+rVV10", "before_relaxation": {"source": "a calculated one from the Alexandria database", "space_group": "R-3m", "cell": {"a": 9.631, "c": 24.788}, "sites": [["K", "3a", 0, 0, 0], ["K", "9e", 0.5, 0, 0], ["La", "3b", 0, 0, 0.5], ["Ac", "9d", 0.5, 0, 0.5], ["Te", "6c", 0, 0, 0.2415], ["Te", "18h", 0.1634, 0.8366, 0.5733]]}}, "values": {"formation_energy_eV_per_atom": -1.754, "energy_above_hull_meV_per_atom": 2, "cohesive_energy_eV_per_atom": 4.22, "band_gap_eV": 2.07, "density_g_per_cm3": 5.16, "volume_Å3_per_atom": 40.16, "magnetic_order": "none", "formation_energy_with_spin_orbit_eV_per_atom": -1.748, "band_gap_with_spin_orbit_eV": 1.8, "dimensions_of_bonding": 3, "is_polar": false, "nearest_neighbours_Å": {"La–Te": 3.26, "Ac–Te": 3.33, "K–Te": 3.53}, "neighbours": {"K1": "6 Te at 3.59 Å [KTe₆ octahedron, angles 86 to 94°]", "K2": "6 Te at 3.53 Å [KTe₆ octahedron, angles 83 to 97°]", "La": "6 Te at 3.26 Å [LaTe₆ octahedron]", "Ac": "6 Te at 3.33 Å [AcTe₆ octahedron, angles 86 to 94°]", "Te1": "3 Ac at 3.33 Å and 3 K at 3.53 Å", "Te2": "1 La at 3.26 Å, 2 Ac at 3.33 Å and 3 K (2 at 3.53 and 1 at 3.59 Å)"}, "lowest_mixture_of_other_formulas": [{"formula": "KAcTe2", "space_group": "R-3m", "share_of_atoms": 0.75, "formation_energy_eV_per_atom": -1.76, "structure_is_by_analogy": true}, {"formula": "KLaTe2", "space_group": "R-3m", "share_of_atoms": 0.25, "formation_energy_eV_per_atom": -1.745, "structure_is_from": "the Materials Project"}], "energy_above_that_mixture_meV_per_atom": 2}, "notes_on_the_results": {"notes": ["Through its 6 Te, La shares edges with 6 Ac. Through its 6 Te, Ac shares edges with 2 La and 4 Ac. That count leaves out K.", "No moments survive from a start with parallel spins.", "Whether the band gap is direct is left open, since the calculated cell is nearly 4 copies of a smaller one, whose bands it folds together."]}, "run_times": {"relaxation_and_ground_state": ["The learned potential PET-MAD, first guess at the structure, which DFT may not use (16 atoms): 14 s on 4 vCPUs (AMD EPYC).", "r²SCAN+rVV10 single point, 2 runs (16 atoms): 2.6 min (2×2×2 k-mesh) and 5.1 min (16 k-points, spin-polarised) on 4 vCPUs (Intel Xeon).", "r²SCAN+rVV10 relaxation, 2 runs (16 atoms): 50 s (4×4×4 k-mesh, 2 steps) and 1.8 min (16 k-points, 6 steps) on 16 vCPUs (Intel Xeon).", "r²SCAN+rVV10 single point with band energies (16 atoms, 16 k-points, bands at 26 k-points): 34 s on 16 vCPUs (Intel Xeon).", "r²SCAN+rVV10 single point with band energies (16 atoms, 16 k-points, bands at 3 k-points): 46 s on 4 vCPUs (Intel Xeon).", "r²SCAN+rVV10+SOC single point with band energies, 2 runs (16 atoms, 2×2×2 k-mesh): 3.6 min (bands at 9 k-points) and 14 min (with a search for the band edges over many further k-points) on 16 vCPUs (Intel Xeon).", "Together these used 6.0 vCPU-hours."]}}